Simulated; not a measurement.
{"title": "A matched pair for the selective deposition of Ru: Ru(tmm)(CO)₃, with no inhibitor, on H-terminated SiGe and on SiO₂", "precursor": "Ru(tmm)(CO)₃ [tricarbonyl(trimethylenemethane)ruthenium]", "co-reactant": "H₂ [hydrogen]", "series": ["Selective deposition: Ru(tmm)(CO)₃ [tricarbonyl(trimethylenemethane)ruthenium], with no inhibitor, on two surfaces. The first is each member in turn, and the second is amorphous SiO₂ with 4.1 OH per nm²", "Selective deposition: each precursor, with no inhibitor, on two surfaces. The first is Si₀.₅Ge₀.₅(100)-(2×1), with one H on each dimer atom, and the second is amorphous SiO₂ with 4.1 OH per nm²"], "method": "Plane-wave PAW DFT, on periodic slabs. Learned potentials quenched any glass and proposed the poses and paths, and r²SCAN+rVV10 refined the lowest, so it gives the structures, bond lengths and charges. The other functionals' energies are single points on those structures, with hybrids only where the slab has a gap. A lower pose or path may exist, and only a few sorts of first reaction were searched.", "known_errors": "Such calculations failed our test of whether they predict a measured selectivity. A kinetic rule, which we fixed beforehand, turned their energies into a call of growth on one surface, on the other, or with no selectivity. It was right for 22 of 50 published cases (44%), where always saying “no selectivity” is right for 25. Of the 25 selective cases it got 6 and had 3 backwards, and it called 9 of the other 25 selective. Where all the functionals agreed it was right for 19 of 38. On 24 further cases it got 11, as does that same guess. This tests the slabs, the energies and that rule together, and says nothing of any one energy's accuracy. The simpler comparisons of rates that are given here weren't tested themselves, and neither they nor the methods' agreement should be read as a forecast of whether or where a film grows. Each surface is one small, ideal patch, which is taken to stay as it is. A rate is that of the most reactive site that was found, however scarce, so a face with few such sites can seem as reactive as one with many. Steps, grain boundaries, dirt, later reactions, the precursor's decomposition in the gas and the growth of nuclei are left out, so a ratio of first steps' rates isn't a film's selectivity. This method's transition states missed our check against measurements: r²SCAN+rVV10 put 18 of 19, mostly of small molecules on silicon and metals, lower against the gas than experiments do, and was off by 0.38 eV on average (76% of their mean size, or 3.7 decades in a rate at 250 °C), and rev-vdW-DF2 by 0.30 eV (59%). A second check judged r²SCAN+rVV10's mean errors by pass marks that we fixed beforehand. Its measurements are mostly of small molecules, and its desorptions mostly of weakly bound ones, near 200 K. The 55 free-energy barriers to desorption from metals were 22% off, mostly too high, which passes, but is no better than guessing one value for all (rev-vdW-DF2 was 30% off, mostly too low, and misses). Without Au and Ag r²SCAN+rVV10's error is 32%, which would miss. The 31 on bare oxides and graphite were 18% off, which passes (rev-vdW-DF2 was 29% off, and misses). The 20 prefactors of desorption were 1.5 decades off, mostly too high, which only just passes, but is no better than guessing one value for all. The 16 free-energy barriers to a first reaction on metals were 26% off, mostly too low, which misses (rev-vdW-DF2 was 26% off, mostly too low, and misses). The 14 free-energy barriers to a layer's decomposition on metals were 51% off, mostly too high, which misses, and is no better than guessing one value for all (rev-vdW-DF2 was 50% off, and misses). The worst was four times too high, in a perfect layer that left its fragments no free site, and 3 more layers gave no value. The 10 chances that a precursor reacts at a collision were 4.2 decades off, too high in 8, which misses, and is no better than guessing one value for all (rev-vdW-DF2 was 4.0 decades off, too high in 8, and misses). About half of those references are our estimates from the dose that saturates a face, whereas the calculation is for its best site. The 12 chances that H₂ or CH₄ reacts at a collision with a metal were 1.6 decades off, too high in 12, which passes (rev-vdW-DF2 was 1.0 decades off, too high in 10, and passes). The 43 full layers' densities were 27% off, which misses. On metals the outcome was right for 42 of 43 molecules that react on heating, and 18 of 27 that leave whole, which misses. Another 5 of its slowest cases hadn't ended. No rate was checked for a precursor of Mo, Ru or Hf, on a native oxide, or for any precursor on a layer. Our H-terminated SiGe(100) is taken to keep all its H, but a dimer's loss of H₂ costs only 1.7 eV on average in r²SCAN+rVV10. So a hot face has some bare dimers, whose reactions are left out, and can outweigh those that are given. The SiO₂ slab isn't in its lowest form. The values here count from the slab as it was prepared, unless they say otherwise.", "definitions": "Energies are electronic ones, in eV, with no zero-point term. A binding energy, a top and a reaction energy count from the surface and the molecule apart, and are negative where they lie lower. A reaction's top is its highest saddle, or what stands in for one, and its products may lie higher still. Its barrier is that top above the whole molecule's bound state, as it's given. No barrier was searched between that state and the gas or a path's start, so the desorption barrier is taken as the binding's size. A reaction's values are those of the site where its path was followed, and its product may lie lower at another. A table of the fastest reaction's rates takes each method's own fastest at each temperature. A star marks what is bound to the surface, and ·H a molecule or ligand that has taken up a hydrogen.", "rates": {"about": "Rates are by transition-state theory, from each named method's energies on r²SCAN+rVV10's structures, with a value for each temperature. The spread is the range of the methods' logarithms. rev-vdW-DF2 and optB88-vdW are close kin, so their agreement shows little. Gases are ideal, with their translation, rigid rotation, symmetry number and spin. Calculated vibrations are r²SCAN+rVV10's harmonic ones, of the whole molecule and of the surface's light atoms that it engages. A small imaginary one counts as real, and any under 50 cm⁻¹ is raised to that. Estimated vibrations come from a rule of ours, which turns a gas's rigid motions into soft vibrations and is fitted to calculated ones, so their prefactors are only typical ones. On 919 calculated states, most of them outside that fit, it misses the free energy's thermal part by 12% on average (about 13-fold in a rate at 280 °C), and by far more with bulky ligands, so it's shifted to match a like calculated state where there is one. Where H₂ meets a precursor's fragment, the estimate for a top or an added product is instead the median of the like calculated ones, which misses those by 7% on average. Every site is taken to cover 0.2 nm², to match the calculated one, to ignore its neighbours and to trap each molecule that strikes it while it's empty. Desorption follows from that by detailed balance. “At once” marks a constant over kT/h, about 10¹³ s⁻¹, where this theory fails and no spread is given. A reaction's rate is how fast an unreacted site is converted for good, if that were its only reaction. A product can fall back until its by-product leaves, or until a further step uses it up, which is assumed to take a second. Only the time that a site spends unreacted is counted, so a rate can exceed that step's. The rate includes the wait for a molecule, so it can't exceed the collisions, and methods that all reach that limit may still differ on the barrier. Tunnelling, other conformers and a weakly bound molecule's free gliding are left out, so the spread isn't the whole error. These are single steps on an ideal face, and not rates of growth.", "celsius": [150, 250, 350], "pressures_Pa": {"precursor": 10, "co-reactant": 100}}, "surfaces": {"H-terminated SiGe": {"is": "Si₀.₅Ge₀.₅(100)-(2×1), with one H on each dimer atom", "note": "The alloy is one random arrangement, with each layer half Ge and every dimer Si–Ge, whereas Ge gathers at a real face.", "slab's_band_edges_from_the_vacuum_eV": {"r²SCAN+rVV10": {"highest_filled": -5.06, "lowest_empty": -3.38}, "HSE06-D3(BJ)": {"highest_filled": -5.27, "lowest_empty": -3.2}}}, "SiO₂": {"is": "amorphous SiO₂ with 4.1 OH per nm²", "note": "This is one patch of 1.5 nm² of one glass, whose sites differ from each other and from other patches'. It has strained small rings, and hollows about 5 Å deep.", "its_form_here": "These are the values of another form of the surface, 0.02 eV below the prepared one in r²SCAN+rVV10, to which it relaxed once a molecule was taken off.", "slab's_band_edges_from_the_vacuum_eV": {"r²SCAN+rVV10": {"highest_filled": -7.92, "lowest_empty": -1.73}, "HSE06-D3(BJ)": {"highest_filled": -8.86, "lowest_empty": -1.55}}}}, "precursor_on_the_clean_surfaces": {"H-terminated SiGe": {"whole_molecule": {"held_by": "no bond or hydrogen bond, going by distances", "shortest_distances_Å": {"its H to the face's H": 2.17}, "binding_energy_eV": {"r²SCAN+rVV10": -0.42, "rev-vdW-DF2": -0.39, "optB88-vdW": -0.55, "HSE06-D3(BJ)": -0.54, "ωB97M-V": -0.52, "spread": "0.16 eV (38%)"}, "vibrations": "calculated", "desorption": {"log10_rate_constant_per_second": {"r²SCAN+rVV10": ["at once", "at once", "at once"], "rev-vdW-DF2": ["at once", "at once", "at once"], "optB88-vdW": [11.5, 12.6, "at once"], "HSE06-D3(BJ)": [11.6, 12.6, "at once"], "ωB97M-V": [11.9, 12.9, "at once"]}}}, "fastest_reaction_by_r²SCAN+rVV10_at_250_C": {"equation": "Ge–H* + Ru(tmm)(CO)₃ → Ge–Ru(CO)₃(tmm·H)*", "doubts": ["Some of these results are doubtful; see the notes after them."], "sort": "addition of the face's Ge–H to its tmm ligand and its Ru", "lengths_at_its_top_Å": {"Ge–H, parting": 1.97, "H–C, forming": 1.27, "Ru–Ge, forming": 4.49}, "barrier_eV": {"r²SCAN+rVV10": 1.54, "rev-vdW-DF2": 1.38, "optB88-vdW": 1.4, "HSE06-D3(BJ)": 1.6, "spread": "0.22 eV (14%)"}, "top_eV": {"r²SCAN+rVV10": 1.12, "rev-vdW-DF2": 1.0, "optB88-vdW": 0.85, "HSE06-D3(BJ)": 1.06, "spread": "0.27 eV (24%)"}, "reaction_energy_eV": {"r²SCAN+rVV10": -1.67, "rev-vdW-DF2": -1.55, "optB88-vdW": -1.77, "HSE06-D3(BJ)": -1.9, "ωB97M-V": -1.84, "spread": "0.35 eV (21%)"}, "vibrations": "calculated", "log10_prefactor_per_second_at_250_C": 13.4, "notes_on_the_results": {"doubts": ["An approximate top stands in for its transition state, so its rate is rough.", "Its saddle is DFT's version of a proposed path's top, and wasn't joined to the reactants and the product, so a higher one may lie on the way.", "Its reaction energy is that of a lower form of the product, to which no way was calculated."]}}, "other_reactions": [{"equation": "Si–H* + Ru(tmm)(CO)₃ → Si–Ru(CO)₃(tmm·H)*", "doubts": ["Its top is the highest structure on the lowest way through all that DFT's search calculated, and may be no true saddle.", "Some of these results are doubtful; see the notes after them."], "r²SCAN+rVV10": {"top_eV": 1.39, "reaction_energy_eV": -1.56}, "notes_on_the_results": {"doubts": ["Its reaction energy is that of a lower form of the product, to which no way was calculated."]}}, {"equation": "Ru(tmm)(CO)₃ → Ru(tmm)(CO)₂* + CO", "r²SCAN+rVV10": {"top_eV": 1.29, "reaction_energy_with_the_by_product_in_the_gas_eV": 0.57}}]}, "SiO₂": {"cell": "1.45 nm², 101 atoms before the gas, 1×1 k-points and 540 eV", "whole_molecule": {"held_by": "1 hydrogen bond between its O and the face's H", "shortest_distances_Å": {"its O to the face's H": 2.04}, "bader_charge_of_the_bound_molecule_e": 0.04, "binding_energy_eV": {"rev-vdW-DF2": -0.73, "optB88-vdW": -1.06, "HSE06-D3(BJ)": -0.93, "ωB97M-V": -0.89}, "vibrations": "calculated", "desorption": {"log10_prefactor_per_second_at_250_C": 17.6, "log10_rate_constant_per_second": {"r²SCAN+rVV10": [8.8, 10.5, 11.6], "rev-vdW-DF2": [10.3, 11.7, 12.7], "optB88-vdW": [6.3, 8.5, 9.9], "HSE06-D3(BJ)": [7.9, 9.8, 11.0], "ωB97M-V": [8.4, 10.2, 11.4], "spread": [4.0, 3.2, 2.8]}}}, "fastest_reaction_by_r²SCAN+rVV10_at_250_C": {"equation": "O–H* + Ru(tmm)(CO)₃ → O–Ru(CO)₃(tmm·H)*", "doubts": ["Some of these results are doubtful; see the notes after them."], "sort": "addition of the face's O–H to its tmm ligand and its Ru", "lengths_at_its_top_Å": {"O–H, parting": 1.51, "H–C, forming": 1.3, "Ru–O, forming": 3.41}, "bader_charge_of_the_gas's_atoms_at_its_end_e": 0.73, "barrier_eV": {"r²SCAN+rVV10": 1.03, "rev-vdW-DF2": 0.96, "optB88-vdW": 0.96, "HSE06-D3(BJ)": 1.05, "ωB97M-V": 1.02, "spread": "0.09 eV (9%)"}, "top_eV": {"r²SCAN+rVV10": 0.17, "rev-vdW-DF2": 0.24, "optB88-vdW": -0.1, "HSE06-D3(BJ)": 0.12, "ωB97M-V": 0.13, "spread": "0.34 eV (200%)"}, "reaction_energy_eV": {"r²SCAN+rVV10": -1.23, "rev-vdW-DF2": -1.05, "optB88-vdW": -1.39, "HSE06-D3(BJ)": -1.19, "ωB97M-V": -1.33, "spread": "0.34 eV (28%)"}, "vibrations": "calculated", "log10_prefactor_per_second_at_250_C": 12.0, "notes_on_the_results": {"doubts": ["By r²SCAN+rVV10 at 250 °C its product mostly falls back, so its rate rests on the assumed further step, and would be higher if that is quicker.", "Its reaction energy is that of a lower form of the product, to which no way was calculated."]}}, "other_reactions": [{"equation": "Ru(tmm)(CO)₃ → Ru(tmm)(CO)₂* + CO", "doubts": ["Some of these results are doubtful; see the notes after them."], "r²SCAN+rVV10": {"top_eV": 1.03, "reaction_energy_with_the_by_product_in_the_gas_eV": 0.93}, "notes_on_the_results": {"doubts": ["Its saddle is very loose, or another motion's."]}}]}}, "comparison": {"about": "These are calculated steps on ideal slabs, and no forecast of whether or where a film grows, even where the methods agree. A rule that we built on such steps called 22 of 50 published cases of selective deposition rightly (44%), where always saying “no selectivity” gets 25. What follows comes from the same states as the rates above. The precursor's uptake is how often an empty site gains it for at least a second. Where the bound molecule stays that long, every collision is assumed to count, less any that a calculated saddle before that state turns back. Otherwise it's the collisions times the chance of its likeliest reaction that leaves its central atom there. It has a range where a product can fall back or carry that atom off, or where the whole molecule, if it ignored its neighbours, would fill most sites but leaves within a second, as the further step that uses that state up takes a second or no time. Where r²SCAN+rVV10 has a by-product leave within that second, its calculated exit is the further step, and gives no range.", "log10_of_the_precursor's_uptake_on_H-terminated SiGe_over_that_on_SiO₂": {"r²SCAN+rVV10": [-10.0, -6.9, "-6.1 to -3.5"], "rev-vdW-DF2": [-7.6, "-5.8 to -4.1", "-4.5 to -1.0"], "optB88-vdW": [-9.9, "-7.6 to -5.9", "-6.0 to -2.6"], "HSE06-D3(BJ)": [-9.8, "-7.5 to -6.0", "-6.0 to -2.6"], "spread": [2.4, 2.8, 2.5]}, "at_250_C": "By r²SCAN+rVV10, on H-terminated SiGe the precursor is taken up by reacting (Ge–H* + Ru(tmm)(CO)₃ → Ge–Ru(CO)₃(tmm·H)*), at under 10^-10 s⁻¹. On H-terminated SiGe the top is approximate, so the rate is rough. On H-terminated SiGe part of that reaction's way has no calculated top, so the rate may be too high. On H-terminated SiGe every H is taken to stay, but some may leave as H₂ at this temperature, and the uptake at the freed atoms, which is left out, could be far faster and so overturn any lead of the other face's. On SiO₂ the precursor is taken up by reacting (O–H* + Ru(tmm)(CO)₃ → O–Ru(CO)₃(tmm·H)*), at about 10^-4 s⁻¹. Its calculated uptake is at least tenfold faster on SiO₂ by all 4 methods."}, "run_times": {"about": "Measured hours of all the calculations that this pair draws on, most of which other records share. A card is a GPU.", "programs": ["dft", "dft", "PET-MAD-S 1.6.0", "dft-python", "simple-dftd3 1.7"], "r²SCAN+rVV10": {"core_hours": 508.31, "card_hours": 0.11}, "rev-vdW-DF2": {"core_hours": 15.14}, "optB88-vdW": {"core_hours": 16.69}, "HSE06-D3(BJ)": {"core_hours": 76.41, "card_hours": 0.09}, "ωB97M-V": {"core_hours": 237.72, "card_hours": 0.23}, "searches, and other runs": {"core_hours": 234.34, "card_hours": 0.23}}}